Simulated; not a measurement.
{"formula": "LaCuMgFeO6", "space_group": "Pc", "property": "surface energy and band edges", "of": {"face": "(0 1 0)", "termination": "0.5 O (out of 2 O), with 1.5 O (out of 2 O) at 0.09 Å and MgO at 1.11 Å beneath it as cut"}, "method": {"name": "r²SCAN on a slab", "program": "dft"}, "notes": ["The cut isn't flat, but goes round some atoms.", "The cut breaks 12.4 Mg–O (2.16 to 2.24 Å), 7.4 Fe–O (1.87 Å), 7.4 La–O (2.44 to 3.01 Å) and 2.5 Cu–O (1.91 Å) bonds per nm², for the two new faces together.", "The slab is bare and stoichiometric. A learned potential (PET-OMat) chose its cut and starting positions, from which r²SCAN relaxed it, with its middle held.", "The remaining notes are on the crystal's structure and ground state.", "r²SCAN binds monovalent Cu in oxides too weakly against divalent Cu and the metal, by about 0.1 eV for each Cu atom in our test against measurement. So it makes Cu₂O unstable against CuO and Cu, though the real one is stable.", "r²SCAN can choose the wrong magnetic order, or give one to a crystal that really has none."], "caution": "Some of these results are doubtful; see the notes after them.", "values": {"surface_energy_J_per_m2": null, "ionisation_energy_eV": null, "electron_affinity_eV": null}, "structure": {"cell": {"a": 5.151, "b": 5.315, "c": 9.368, "beta": 123.4}, "sites": [["La", "2a", 0, 0.2164, 0], ["Cu", "2a", 0.2421, 0.2442, 0.7491], ["Mg", "2a", 0.4528, 0.3064, 0.4957], ["Fe", "2a", 0.7417, 0.2567, 0.2518], ["O", "2a", 0.0365, 0.4899, 0.8118], ["O", "2a", 0.0922, 0.0538, 0.3064], ["O", "2a", 0.4296, 0.4921, 0.1982], ["O", "2a", 0.4907, 0.0386, 0.6898], ["O", "2a", 0.5831, 0.293, 0.0255], ["O", "2a", 0.8261, 0.2369, 0.472]], "relaxed_in": "r²SCAN", "starting_structure": "a calculated one from the Alexandria database", "slab": {"atoms": 160, "thickness_A": 21.3, "surface_cell": {"a": 9.37, "b": 9.36, "gamma": 66.7}}}, "ground_state": {"method": "r²SCAN", "program": "dft", "energy_above_hull_meV_per_atom": 81, "magnetic_order": "antiferromagnetic"}, "notes_on_the_results": {"notes": ["Those differ slightly, which adds to the error of any difference between the runs, and can by itself fail a check.", "More than 3.5 Å below the face, neighbouring atoms move 0.5 Å against each other as the slab relaxes, so it may no longer be a piece of this crystal. So its figures are unreliable, and none is given as a value.", "In r²SCAN+U (U = 2.5 eV on Fe) the crystal has a gap of 0.22 eV. Here it's relaxed and cut without the U, which our slabs keep only for closed shells, or for magnets with a clear gap. The slab's d or f electrons may still have settled in other orbitals than the crystal's, which isn't checked directly.", "The remaining notes are on the crystal's structure and ground state.", "In rougher runs, whose k-points may differ, another magnetic order lies only 3.5 meV per Cu or Fe atom above the one that is given, and has a gap in r²SCAN that is about 0.3 eV narrower.", "Without a U, the gap in r²SCAN of a compound with moments on an open d shell can be several times too narrow."], "on_the_method": {"known_error": "None applies, since it gives no value."}}, "run_times": {"this_property": ["The learned potential PET-OMat, first guess at the structure, which DFT may not use (40 atoms): 11 s on 4 vCPUs (Intel Xeon).", "The learned potential PET-OMat, screening and relaxations of candidate slabs, 5 runs: from 7 s (at most 96 atoms) to 10 min (at most 200 atoms, 11 faces) on 16 vCPUs (AMD EPYC), summing to 17 min.", "r²SCAN single point, 20 runs (spin-polarised): from 57 s (40 atoms, 90 k-points) to 18 min (240 atoms, 6 k-points, cell with vacuum) on 16 vCPUs, summing to 2.1 h.", "r²SCAN single point, 6 runs (spin-polarised, cell with vacuum): from 5.0 min (120 atoms, 66 k-points) to 24 min (240 atoms, 24 k-points) on 32 vCPUs, summing to 71 min.", "r²SCAN relaxation in a fixed cell, 10 runs (spin-polarised, cell with vacuum): from 4.5 min (120 atoms, 9 k-points, 8 steps) to 15 min (80 atoms, 28 k-points, 11 steps) on 16 vCPUs, summing to 1.7 h.", "r²SCAN relaxation in a fixed cell, 4 runs (spin-polarised, cell with vacuum): from 7.0 min (240 atoms, 6 k-points, 5 steps) to 25 min (240 atoms, 12 k-points, 5 steps) on 32 vCPUs, summing to 52 min.", "r²SCAN single point with band energies (240 atoms, 24 k-points, bands at 14 k-points, spin-polarised, cell with vacuum): 19 min on 32 vCPUs (AMD EPYC).", "r²SCAN single point with band energies, 5 runs (spin-polarised): from 16 s (40 atoms, 48 k-points, bands at 1 k-point) to 17 min (160 atoms, 9 k-points, bands at 14 k-points, cell with vacuum) on 16 vCPUs, summing to 45 min.", "HSE06 single point with band energies (40 atoms, 16 k-points, bands at 3 k-points, spin-polarised): 2.4 min on 16 vCPUs (Intel Xeon).", "HSE06 single point, 3 runs (spin-polarised, cell with vacuum): from 8.4 min (80 atoms, 8 k-points) to 33 min (120 atoms, 4 k-points) on 16 vCPUs, summing to 55 min.", "r²SCAN relaxation in a fixed cell (120 atoms, 9 k-points, spin-polarised, cell with vacuum, 12 steps): 3.8 h on 16 vCPUs (Intel Xeon).", "Together these used 228 vCPU-hours.", "These runs were for 6 cuts of its faces together."]}}